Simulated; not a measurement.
{"formula": "Sr3Pd4Bi4", "space_group": "Immm", "property": "plasma frequency and Fermi velocity", "method": {"name": "r²SCAN+rVV10", "program": "The DFT code and BoltzTraP2 26.3.1", "known_error": "In our tests on 28 metals, its plasma frequencies missed the measured ones by 13% in the median and were mostly too high, most of all in the magnets Fe and FeSn, at 1.7 and 2.6 times the measured."}, "notes": ["BoltzTraP2 interpolated the bands from 2273 irreducible k-points. The sums over the Fermi surface are at 300 K, without spin–orbit coupling. The plasma frequency is Drude's, unscreened. All electrons are taken to have one mean free path λ, which isn't calculated. Correlations that make electrons heavier are left out."], "values": {"plasma_frequency_eV": 3.38, "rms_fermi_velocity_1e5_m_per_s": 4.92, "resistivity_times_mean_free_path_1e-16_ohm_m2": 22.7, "lowest_plasma_frequency_eV": 2.65, "highest_plasma_frequency_eV": 3.9, "resistivity_times_mean_free_path_along_best_axis_1e-16_ohm_m2": 18.7, "resistivity_times_mean_free_path_along_worst_axis_1e-16_ohm_m2": 33.7}, "structure": {"cell": {"a": 4.606, "b": 4.783, "c": 27.028}, "sites": [["Sr", "2a", 0, 0, 0], ["Sr", "4j", 0.5, 0, 0.3471], ["Pd", "4i", 0, 0, 0.2514], ["Pd", "4j", 0.5, 0, 0.0981], ["Bi", "4i", 0, 0, 0.4438], ["Bi", "4j", 0.5, 0, 0.1972]], "relaxed_in": "r²SCAN+rVV10", "starting_structure": "a calculated one from the Alexandria database"}, "ground_state": {"method": "r²SCAN+rVV10", "program": "dft", "energy_above_hull_meV_per_atom": 41, "magnetic_order": "none"}, "notes_on_the_results": {"notes": ["The plasma frequency is 3.90 eV along b, 3.47 along a and 2.65 along c, with a root mean square of 3.38. On their own k-mesh, these sums have 0.49 states per eV and atom at the Fermi level.", "The resistivity times λ is 18.7 × 10⁻¹⁶ Ω m² along b, 20.4 along a and 33.7 along c, with a harmonic mean of 22.7."]}, "run_times": {"this_property": ["r²SCAN+rVV10 single point with band energies, 10 runs (11 atoms, 144 k-points): from 15 s (bands at 57 k-points) to 62 s (bands at 1,136 k-points) on 16 vCPUs (AMD EPYC), summing to 6.5 min.", "BoltzTraP2, band interpolation and Boltzmann transport, 5 runs (11 atoms, 7 bands): from 3 s (57 irreducible k-points) to 37 s (2,273 irreducible k-points) on 4 vCPUs (AMD EPYC), summing to 58 s.", "Together these used 1.8 vCPU-hours."]}}